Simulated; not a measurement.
{"molecule": "GaMe2(OH)", "what": "The cross section and rate for the ionisation of hydroxodimethylgallium by electrons, with its polarisability, in the gas", "formula": "C2H7GaO", "ligands": {"Me": "methyl", "OH": "hydroxo"}, "about": "Each species is calculated as one molecule in vacuum, in its lowest form found. Molecules are chosen to fill series, and some have never been made.", "series": ["The ions of MMe2(OH), in the gas", "The ions of Ga(OH)X2, in the gas", "The ions of GaMe2X, in the gas", "The ions of GaMeₙ(OH), in the gas", "The ions of GaMe₃₋ₙ(OH)ₙ, in the gas"], "method": {"structure": "The lowest form found of the neutral, a singlet, from starts that the learned potential OrbMol-v2 proposed. It was relaxed in ωB97X-D3(BJ), in PySCF.", "cross_section": "The binary-encounter-Bethe (BEB) model of Kim and Rudd (Phys. Rev. A 50, 3954), a formula with no fitted constant, on the binding and kinetic energies of Hartree–Fock orbitals from PySCF 2.15.1. Those are in def2-TZVP. The level with the largest share (98%) of the orbital that ωB97X-D3(BJ)'s ion lacks is moved to ωB97M-V's vertical ionisation energy, as is any that lies above that, and the others keep Hartree–Fock's energies, which are often too deep. The rates depend strongly on those levels, so they're rougher than the peak. It's the total over all the ions that a collision gives, but leaves out excitation followed by autoionisation. Orbitals of like energies are listed together. Atoms beyond Ne have that basis uncontracted, and SBKJC core potentials, after Huo and Kim (Chem. Phys. Lett. 319, 576). Ionisation from those cores is left out.", "on_G₀W₀'s_levels": "The same sum, on ωB97X-D3(BJ)'s orbitals in that basis, with their binding energies from PySCF's G₀W₀ (density-fitted, by analytic continuation), and with no level moved. Each estimates a band of the photoelectron spectrum, without spin–orbit coupling, though beyond about 20 eV a real band often breaks up into satellites. Levels that DFT puts deeper than 40 eV only keep DFT's energies, and are marked so. A level's make-up is Löwdin's, in the free atoms' orbitals.", "dipole_and_polarisability": "ωB97M-V without its VV10 term, in PySCF, with all electrons in x2c-TZVPPall and diffuse functions. The polarisability is the electronic part alone, from the dipole in small static fields."}, "checks_against_measurements": ["On 13 measured peak cross sections of main-group molecules (etchants, CO2 and halides of Si, Ga, Ge and Sn), BEB on Hartree–Fock's levels is off by a mean of 1.54 Å² (20.6%), and it misses the limits that were set beforehand (20% in values, 50% in their differences, and 85% of those with the right sign). Its mean signed error is -9.8%, and its largest is 3.71 Å². Its differences between related molecules are 38% off, and 10 of the 11 that are clearly not zero have the right sign. On those 13, BEB on G₀W₀'s levels is off by 22.7%, and misses the limits too. On 7 more (alcohols, oxides of nitrogen and C2H2), which are too few to judge, the two are off by 12.5% and 20.6%, or 16.1% and 19.5% with a rough value for SiMe4.", "The rates, and the cross sections away from the peak, aren't checked.", "On 240 measured photoelectron bands up to 20 eV, of 50 small closed-shell molecules with no metal (matched in order), G₀W₀ is off by a mean of 0.24 eV (1.6%) and at most 1.0 eV, which passes the limit of 3% that was set beforehand. On 58 measured first bands of closed shells, many with heavy atoms, G₀W₀ is off by a mean of 0.15 eV (1.3%) and at most 0.5 eV, which passes the limit of 3% that was set beforehand. Radicals' aren't checked.", "On 16 measured polarisabilities (of hydrides, halides, three metallocenes and OsO4), ωB97M-V is off by a mean of 0.31 Å³ (3.6%), which passes the limit of 6% that was set beforehand, as do its trends. It had no case like this one, so this counts as unchecked."], "vertical_ionisation_energy_eV": {"ωB97M-V": 10.0, "PBE0-D3(BJ)": 9.76, "r²SCAN-D4": 9.57, "B2GP-PLYP-D3(BJ)": 9.96, "CCSD(T)": 10.09}, "Hartree–Fock_orbitals_[binding_eV,kinetic_eV,electrons]": [[10.7, 36.7, 2, "moved to the ionisation energy"], [12.2, 49.2, 2], [12.6, 58.4, 2], [14.5, 39.5, 2], [14.9, 26.0, 4], [15.0, 28.6, 4], [17.4, 50.1, 2], [25.1, 38.0, 4], [31.4, 343.6, 10], [35.0, 93.9, 2], [122.6, 166.7, 6], [178.6, 88.6, 2], [304.9, 435.9, 4], [558.3, 794.5, 2]], "BEB_cross_section_Å²": {"10 eV": 4.48e-05, "12 eV": 0.248, "15 eV": 0.945, "20 eV": 3.29, "30 eV": 6.61, "50 eV": 9.58, "70 eV": 10.4, "100 eV": 10.3, "200 eV": 8.5, "500 eV": 5.26, "1000 eV": 3.29}, "its_peak": {"eV": 80, "Å²": 10.4}, "BEB_rate_coefficient_for_Maxwellian_electrons_m³_per_s": {"kT = 2 eV": {"value": 1.7e-16, "with_the_methods'_highest_and_lowest_ionisation_energies": [1.6e-16, 2e-16]}, "kT = 3 eV": {"value": 1.6e-15, "with_the_methods'_highest_and_lowest_ionisation_energies": [1.5e-15, 1.7e-15]}, "kT = 5 eV": {"value": 1.1e-14, "with_the_methods'_highest_and_lowest_ionisation_energies": [1.1e-14, 1.2e-14]}, "kT = 10 eV": {"value": 6.5e-14, "with_the_methods'_highest_and_lowest_ionisation_energies": [6.5e-14, 6.7e-14]}}, "on_G₀W₀'s_levels": {"G₀W₀_levels_[binding_eV,kinetic_eV,electrons,make-up]": [[10.2, 42.5, 2, "67% C 2p"], [11.2, 57.4, 4, "74% O 2p"], [13.5, 41.4, 2, "37% C 2p, 28% O 2p"], [14.2, 27.6, 8, "57% C 2p, 34% H 1s"], [16.2, 50.5, 2, "57% O 2p"], [22.1, 48.2, 2, "48% C 2s, 37% H 1s"], [22.3, 54.4, 2, "47% C 2s, 36% H 1s"], [25.8, 341.6, 10, "96% Ga 3d"], [30.0, 81.7, 2, "70% O 2s"], [104.8, 165.6, 6, "100% Ga 3p", "DFT's"], [155.6, 87.9, 2, "99% Ga 3s", "DFT's"], [279.0, 435.5, 4, "99% C 1s", "DFT's"], [522.0, 793.9, 2, "100% O 1s", "DFT's"]], "BEB_cross_section_Å²": {"12 eV": 0.307, "15 eV": 1.33, "20 eV": 3.91, "30 eV": 7.53, "50 eV": 10.7, "70 eV": 11.5, "100 eV": 11.4, "200 eV": 9.38, "500 eV": 5.82, "1000 eV": 3.65}, "its_peak": {"eV": 80, "Å²": 11.5}, "BEB_rate_coefficient_for_Maxwellian_electrons_m³_per_s": {"kT = 2 eV": 2.1e-16, "kT = 3 eV": 1.9e-15, "kT = 5 eV": 1.4e-14, "kT = 10 eV": 7.5e-14}, "agreement": "Its first level, at 10.16 eV, is 2% above ωB97M-V's vertical ionisation energy. Its peak is 10% above that on Hartree–Fock's levels, and its rate at kT = 3 eV is 22% above theirs."}, "in_ωB97M-V": {"dipole_moment_D": 1.92, "mean_polarisability_Å³": 8.72}, "atoms_in_ωB97X-D3(BJ)_Å": "Ga 0.000 0.000 0.000; C 0.030 -1.729 0.913; H 0.746 -2.408 0.443; H -0.959 -2.189 0.890; H 0.335 -1.608 1.956; C 1.464 1.258 -0.369; H 1.226 2.248 0.030; H 1.606 1.367 -1.448; H 2.408 0.929 0.068; O -1.642 0.471 -0.577; H -1.683 1.318 -1.026", "run_times": ["ωB97X-D3(BJ) relaxations of a neutral species, with its vibrations, and its single points in four functionals and with spin–orbit coupling, and its ions at that structure, its Hartree–Fock orbitals and its dipole in small fields, in PySCF (11 atoms): 626 s on 4 vCPUs (AMD EPYC).", "ωB97X-D3(BJ) single points of a neutral and its cation, with the neutral's Hartree–Fock orbitals and G0W0 levels, in PySCF (11 atoms): 58 s on 4 vCPUs (AMD EPYC)."]}